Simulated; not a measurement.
{"formula": "SrCa3Ni", "space_group": "Pm-3m", "property": "plasma frequency and Fermi velocity", "method": {"name": "r²SCAN", "program": "The DFT code and BoltzTraP2 26.3.1", "known_error": "In our tests on 28 metals, its plasma frequencies missed the measured ones by 13% in the median and were mostly too high, most of all in the magnets Fe and FeSn, at 1.7 and 2.6 times the measured."}, "notes": ["BoltzTraP2 interpolated the bands from 140 irreducible k-points. The sums over the Fermi surface are at 300 K, without spin–orbit coupling. The plasma frequency is Drude's, unscreened. All electrons are taken to have one mean free path λ, which isn't calculated. Correlations that make electrons heavier are left out.", "These are the figures of the magnetic order that is given, and can change much with that order.", "The remaining notes are on the crystal's structure and ground state.", "r²SCAN can give a metal moments that are too large, or that the real one lacks, and can choose the wrong order."], "values": {"plasma_frequency_eV": 3.19, "rms_fermi_velocity_1e5_m_per_s": 5.4, "resistivity_times_mean_free_path_1e-16_ohm_m2": 26.8, "spin_polarisation_of_current_percent": -39}, "structure": {"cell": {"a": 5.659}, "sites": [["Sr", "1a", 0, 0, 0], ["Ca", "3c", 0, 0.5, 0.5], ["Ni", "1b", 0.5, 0.5, 0.5]], "relaxed_in": "r²SCAN", "starting_structure": "a calculated one from the Alexandria database"}, "ground_state": {"method": "r²SCAN", "program": "dft", "energy_above_hull_meV_per_atom": 46, "magnetic_order": "ferromagnetic"}, "notes_on_the_results": {"notes": ["The mean plasma frequency is 1.76 eV for the majority spin and 2.66 eV for the minority spin, which add in squares. In these sums the two spins have 0.13 and 0.35 states per eV and atom, with root-mean-square velocities of 5.75 and 5.26 × 10⁵ m/s. With one relaxation time, the current's spin polarisation is 39%, in favour of the minority spin."]}, "run_times": {"this_property": ["r²SCAN single point with band energies, 2 runs (5 atoms, 500 k-points, spin-polarised): 29 s (bands at 28 k-points) and 34 s (bands at 55 k-points) on 4 vCPUs (Intel Xeon).", "r²SCAN single point with band energies, 3 runs (5 atoms, 500 k-points, spin-polarised): from 15 s to 23 s (both of those: bands at 320 k-points) on 16 vCPUs (Intel Xeon), summing to 56 s.", "BoltzTraP2, band interpolation and Boltzmann transport, 3 runs (5 atoms, 11 bands): from 5 s (140 irreducible k-points) to 6 s (55 irreducible k-points) on 4 vCPUs (Intel Xeon), summing to 17 s.", "Together these used 20 vCPU-minutes."]}}